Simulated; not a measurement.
{"formula": "LiNb3O8", "space_group": "P2_1/c", "property": "the electronic and static permittivities, Born charges and optical vibrations at Γ", "method": {"name": "the dielectric response, starting from the crystal as relaxed in HSE06+D3", "program": "our DFT code", "run_in": "HSE06+D3", "by_quantity": ["birefringence: HSE06+D3, of the electrons alone, at long wavelengths; in size", "refractive index: HSE06+D3, of the electrons alone, at long wavelengths"], "in_general": "Perturbation theory gives the electronic permittivity and, except in most magnets, the Born charges. Where it can't take the ground state's functional, another stands in. Harmonic vibrations give the ions' part. Against measurements, r²SCAN's electronic permittivity was typically 5% off (HSE06's 2%), at worst 31% high or 66% low, and the top frequency 3%. Across 120 crystals, r²SCAN's static permittivity was typically 4% off below 20, and 21% above. Our DFT code gives the electrons' response and force constants. A repeat uses VASP. Our own scripts take slopes where runs give only forces or Berry phases, impose symmetry and sum rules, find the modes, and apply Gonze and Lee's formulas.", "caveats": ["Our DFT code calculated the response to a field and the vibrations at Γ by perturbation theory in HSE06+D3, for the relaxed crystal. The force constants come from a coarser k-mesh than usual, and are corrected by the change that r²SCAN shows between the two. The field's k-mesh was a little too coarse. So the response is corrected by two thirds of the change that r²SCAN shows from that mesh to a converged one, since HSE06's electronic permittivity changed by about that share in our tests.", "Those differ slightly, which adds to the error of any difference between the runs, and can by itself fail a check."]}, "values": {"electronic_permittivity": 4.82, "static_permittivity": 32.8, "refractive_index": 2.195, "birefringence": 0.089, "lowest_optical_vibration_at_Γ_in_cm⁻¹": 62, "highest_vibration_at_Γ_without_the_longitudinal_shift_in_cm⁻¹": 938, "highest_vibration_at_Γ_with_the_longitudinal_shift_in_cm⁻¹": 946}, "structure": {"cell": {"a": 7.394, "b": 4.969, "c": 15.148, "beta": 107.52}, "sites": [["Li", "4e", 0.2411, 0.2429, 0.0799], ["Nb", "4e", 0.0194, 0.7437, 0.1644], ["Nb", "4e", 0.251, 0.7473, 0.4261], ["Nb", "4e", 0.4904, 0.2342, 0.3313], ["O", "4e", 0.0028, 0.0654, 0.0983], ["O", "4e", 0.0867, 0.582, 0.7845], ["O", "4e", 0.1477, 0.0697, 0.4521], ["O", "4e", 0.2373, 0.5949, 0.1552], ["O", "4e", 0.2764, 0.0797, 0.845], ["O", "4e", 0.353, 0.6006, 0.5399], ["O", "4e", 0.4124, 0.0681, 0.217], ["O", "4e", 0.4629, 0.5774, 0.9003]], "relaxed_in": "HSE06+D3", "starting_structure": "a measured one from the Crystallography Open Database"}, "notes_on_the_results": {"notes": ["Our DFT code calculated the response to a field and the vibrations at Γ by perturbation theory in HSE06+D3, for the relaxed crystal. The force constants come from a coarser k-mesh than usual, and are corrected by the change that r²SCAN shows between the two. The field's k-mesh was a little too coarse. So the response is corrected by two thirds of the change that r²SCAN shows from that mesh to a converged one, since HSE06's electronic permittivity changed by about that share in our tests. Uncorrected, its mean is 4.78.", "Electronic permittivity ε∞, with the ions held: 5.01 along b, and from 4.61 to 4.83 in the plane of a and c, with a mean of 4.82. Well below the gap and above the vibrations, the mean gives a refractive index of 2.195, and the birefringence is 0.089.", "Born charges in e, as means over directions, with their range over an element's sites: Li +1.34, Nb +6.30 to +7.38, O −2.80 to −2.47.", "Static permittivity, with the ions free and the cell held: 35.4 along b, and from 23.1 to 39.9 in the plane of a and c, with a mean of 32.8. Of the 28.0 that the ions add to the mean, 3.05 comes from the vibration at 82 cm⁻¹ (kinetic energy 87% Nb and 12% O) and 2.37 from that at 234 cm⁻¹ (48% O, 32% Nb and 20% Li). The polar vibrations' mean frequency, weighted by what each adds and taken over inverse squares, is 175 cm⁻¹.", "Optical vibrations at Γ, without the longitudinal shift, run from 62 to 938 cm⁻¹, and number 141. The lowest one's kinetic energy is 80% Nb and 20% O, and the highest one's 95% O. With the field that a long polar wave brings, the highest frequency in any direction is 946 cm⁻¹."]}, "run_times": {"this_calculation": ["Our DFT code, HSE06+D3 DFPT Γ-point phonons with their ground state (48 atoms, 8 k-points): 23 min on 32 vCPUs (AMD EPYC).", "Our DFT code, r²SCAN DFPT Γ-point phonons with their ground state, 2 runs (48 atoms): 88 s (8 k-points) and 2.2 min (18 k-points) on 16 vCPUs (AMD EPYC).", "Our DFT code, HSE06 single point (48 atoms, 6 k-points): 37 s on 16 vCPUs (AMD EPYC).", "Our DFT code, HSE06 DFPT permittivity and Born charges with their ground state (48 atoms, 6 k-points): 27 min on 16 vCPUs (Intel Xeon).", "Our DFT code, r²SCAN DFPT permittivity and Born charges with their ground state (48 atoms, 6 k-points): 2.4 min on 16 vCPUs (Intel Xeon).", "Our DFT code, r²SCAN DFPT permittivity and Born charges with their ground state (48 atoms, 18 k-points, 18-point k-mesh for the density and further k-points of its own for the field's response): 77 s on 16 vCPUs (Intel Xeon).", "Together these used 21 vCPU-hours."]}}